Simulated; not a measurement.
{"formula": "Ti2GeC", "space_group": "P6_3/mmc", "property": "surface energy and work function", "of": {"face": "(0 0 0 1)", "terminations": ["Ti, with C at 1.15 Å beneath it as cut", "Ge, with Ti at 2.08 Å beneath it as cut"]}, "method": {"name": "r²SCAN on a slab", "program": "dft", "known_error": "In our r²SCAN tests, work functions were 0.2 eV too low on average and up to 0.7 (37 faces of 16 crystals), and five elements' mean surface energies within 21% of measurement; compounds' are untested."}, "notes": ["The surface stress is rough: in our test on one face of a metal, it went from 0.8 to 1.9 N/m with the mesh and the thickness.", "The cut breaks 36.4 Ti–Ge (2.73 Å) bonds per nm², for the two new faces together.", "The slab's two sides differ, so its energy and stress are their means, and any pair of numbers is in the order of the terminations.", "The slab is bare and stoichiometric. A learned potential (PET-OMat) chose its cut and starting positions, from which r²SCAN relaxed it, with its middle held. A reconstruction may have been missed, and no other thickness was tried."], "values": {"mean_surface_energy_J_per_m2": 2.63, "work_function_eV": [4.67, 5.54], "mean_tensile_surface_stress_averaged_over_directions_N_per_m": 2.0, "outer_atoms_move_out_from_slab_middle_A": [{"Ti": -0.01}, {"Ge": 0.17}]}, "structure": {"cell": {"a": 3.084, "c": 12.912}, "sites": [["Ti", "4f", "1/3", "2/3", 0.5893], ["Ge", "2c", "1/3", "2/3", 0.25], ["C", "2a", 0, 0, 0]], "relaxed_in": "r²SCAN", "starting_structure": "a calculated one from the Materials Project", "slab": {"atoms": 8, "thickness_A": 12.9, "surface_cell": {"a": 3.08, "b": 3.08, "gamma": 120.0}}}, "ground_state": {"method": "r²SCAN", "program": "dft", "energy_above_hull_meV_per_atom": 0, "magnetic_order": "none"}, "run_times": {"this_property": ["The learned potential PET-OMat, first guess at the structure, which DFT may not use (8 atoms): 7 s on 4 vCPUs (AMD EPYC).", "The learned potential PET-OMat, screening and relaxations of candidate slabs, 3 runs (at most 112 atoms): from 30 s (1 face) to 4.4 min (13 faces) on 16 vCPUs (AMD EPYC), summing to 6.0 min.", "r²SCAN relaxation in a fixed cell, 2 runs (32 atoms, 36 k-points, cell with vacuum, 5 steps): 28 to 84 s each on 16 vCPUs (AMD EPYC).", "r²SCAN relaxation in a fixed cell (8 atoms, 144 k-points, cell with vacuum, 4 steps): 21 s on 4 vCPUs (AMD EPYC).", "r²SCAN single point, 2 runs (32 atoms, 90 k-points, cell with vacuum): 37 s to 1.9 min each on 16 vCPUs (AMD EPYC).", "r²SCAN single point, 4 runs (8 atoms): from 21 s (1,944 k-points) to 2.2 min (2,250 k-points) on 4 vCPUs (AMD EPYC), summing to 4.1 min.", "Together these used 3.1 vCPU-hours.", "These runs were for 3 cuts of its faces together."]}}